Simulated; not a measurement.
{"formula": "LiTaFeGe", "space_group": "F-43m", "property": "Bader charges", "method": {"name": "r²SCAN, with Bader's analysis of the density", "program": "our DFT code", "known_error": "In our tests on over 100 crystals, our DFT code's and VASP's mean charges of an element differed by 0.01 e in the median, and by about 0.3 e at most, in perchlorates, where our DFT code's match a calculation with all the electrons."}, "notes": ["A Bader charge is not an oxidation state: in a salt it's usually smaller, and in an alloy it also counts how the atoms share the space.", "Our own script averages the atoms' charges, and gives any maximum of the density on a bond between two like atoms of a non-metal or metalloid to those atoms.", "The values leave out spin–orbit coupling.", "The remaining notes are on the crystal's structure and ground state.", "r²SCAN puts the magnetic metals Cr, Fe and Co too low in energy beside many of their compounds, so one that has been made can seem unstable, most of all where that element is among its competing phases.", "In an intermetallic compound, boride, carbide or silicide of a transition metal, the gap in r²SCAN can be too wide as well as too narrow."], "values": {"mean_charges_e": {"Li": 0.82, "Ta": 0.84, "Fe": -0.85, "Ge": -0.8}, "mean_basin_volumes_Å3": {"Li": 2.7, "Ta": 15.6, "Fe": 14.2, "Ge": 17.7}}, "structure": {"cell": {"a": 5.856}, "sites": [["Li", "4a", 0, 0, 0], ["Ta", "4c", 0.25, 0.25, 0.25], ["Fe", "4b", 0.5, 0.5, 0.5], ["Ge", "4d", 0.75, 0.75, 0.75]], "relaxed_in": "r²SCAN", "starting_structure": "a calculated one from the Open Quantum Materials Database"}, "ground_state": {"method": "r²SCAN", "program": "our DFT code", "energy_above_hull_meV_per_atom": 138, "magnetic_order": "none"}, "run_times": {"this_property": ["Our DFT code, r²SCAN single point with Bader charges (4 atoms, 9×9×9 k-mesh): 14 s on 4 vCPUs (Intel Xeon)."]}}